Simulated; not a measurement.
{"series": "The resistivity of foreign atoms on the V site of V", "what_changes": "the foreign element", "about": "These values are gathered from the members' own records, and the series may have further members that aren't given here. A pair of members is compared in the methods that have both. The methods disagree on it if two put it in opposite orders, each by more than any stated margin, and it's otherwise too close to tell if one is within that margin. Signs are counted likewise. A percentage is null where the mean size is within the margin. Agreement between methods doesn't show that they're right.", "quantities": [{"quantity": "the added resistivity in the dilute limit, in µΩ·cm per at.%, as a mean over directions", "methods_and_checks": ["The cold residual resistivity of a lone relaxed defect, by plane-wave PAW DFT, with no spin–orbit coupling. This method passed its lab check on elemental metals. The main method differed from the measured residual resistivities of 67 solutes and vacancies, in 12 elemental metals, by 30% on average, where our limit for passing is 35%. The 6 vacancies were off by a factor of 1.6 on average (5 too high), and the 12 solutes in cobalt by a factor of 1.6 on average (11 too low). The worst was a magnetic solute, too low by a factor of 4.9 in r²SCAN, but within a quarter in three other functionals. The main method differed from 6 less certain values, among them Ru's only two, by a factor of 2.3 on average. We found no measurement for Rh, Ir or a compound."], "members": [{"member": "H bound to a vacancy on the V site"}, {"member": "B"}, {"member": "C bound to a vacancy on the V site"}, {"member": "N begun on the V site, with a host atom displaced"}, {"member": "O bound to a vacancy on the V site"}, {"member": "F bound to a vacancy on the V site"}, {"member": "Mg"}, {"member": "Al"}, {"member": "Si"}, {"member": "P"}, {"member": "S"}, {"member": "Cl"}, {"member": "Ar bound to a vacancy on the V site"}, {"member": "Ti"}, {"member": "Cr"}, {"member": "Mn"}, {"member": "Fe"}, {"member": "Co"}, {"member": "Ni"}, {"member": "Cu"}, {"member": "Zn"}, {"member": "Ga"}, {"member": "Ge"}, {"member": "Zr"}, {"member": "Nb"}, {"member": "Mo"}, {"member": "Ru"}, {"member": "Rh"}, {"member": "Pd"}, {"member": "Ag"}, {"member": "In"}, {"member": "Sn"}, {"member": "Hf"}, {"member": "Ta"}, {"member": "W"}, {"member": "Re"}, {"member": "Ir"}, {"member": "Pt"}]}]}